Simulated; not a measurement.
{"formula": "RbFe(CO3)2", "space_group": "R-3", "property": "effective masses", "method": {"name": "r²SCAN+U without spin–orbit coupling or phonons, as the bare bands' conductivity masses, averaged over each edge's carriers at 300 K", "program": "The DFT code and BoltzTraP2 26.3.1"}, "notes": ["A carrier's mass is the harmonic mean over directions.", "The distance to the next band is the least at one k-point, among the states within 0.1 eV of the edge.", "The masses are averaged over magnetic domains.", "The moments are held in their order, which a real crystal may have lost at 300 K. Another order, even of nearly the same energy, can halve or double a heavy mass.", "Values are capped at 50 mₑ. A heavier mass is only rough, and the interpolation's noise can make it far too light.", "These masses can depend strongly on the U, and with the same U two codes differed by a quarter in one of our tests. Real carriers in such a crystal may hop as small polarons, which are left out.", "The remaining notes are on the crystal's structure and ground state.", "A non-collinear magnetic order, of which none was calculated, may be lower.", "In our tests on oxides, the gap in r²SCAN with a U missed measured ones by 0.5 eV on average, and was about as often too wide as too narrow.", "r²SCAN+U can choose the wrong magnetic order, or give one to a crystal that really has none."], "caution": "Some of these results are doubtful; see the notes after them.", "structure": {"cell": {"a": 4.865, "c": 19.132}, "sites": [["Rb", "3a", 0, 0, 0], ["Fe", "3b", 0, 0, 0.5], ["C", "6c", 0, 0, 0.2254], ["O", "18f", 0.0452, 0.437, 0.8941]], "relaxed_in": "r²SCAN+U (U = 2.5 eV on Fe)", "starting_structure": "a calculated one, made by putting other elements into a structure from the Materials Project or the Crystallography Open Database and relaxing it with the learned potential PET-OMat"}, "values": {"electron_mass_mₑ": 7.6, "electron_masses_by_direction_mₑ": {"in the ab plane": 5.1, "along c": "over 50"}, "electron_density_of_states_mass_mₑ": 14, "effective_density_of_conduction_states_at_300_K_per_cm3": 1.3e+21, "distance_to_the_next_conduction_band_of_its_spin_eV": 0.04, "hole_mass_mₑ": 5.1, "hole_masses_by_direction_mₑ": {"in the ab plane": 3.5, "along c": "over 50"}, "hole_density_of_states_mass_mₑ": 7.5, "effective_density_of_valence_states_at_300_K_per_cm3": 5.2e+20, "distance_to_the_next_valence_band_of_its_spin_eV": 0.05}, "ground_state": {"method": "r²SCAN+U", "program": "dft", "energy_above_hull_meV_per_atom": 0, "magnetic_order": "antiferromagnetic"}, "notes_on_the_results": {"notes": ["Electrons: 5.06 mₑ in the ab plane and 2600 along c, with a harmonic mean of 7.58. Their density-of-states mass, with all bands and valleys, is 13.7 mₑ. At the edge's own wavevector, the next band of its spin lies 0.09 eV higher. Among the states within 0.1 eV of the edge, that vertical distance falls to about 0.04 eV.", "Holes: 3.47 mₑ in the ab plane and 130 along c, with a harmonic mean of 5.13. Their density-of-states mass, with all bands and valleys, is 7.53 mₑ. At the edge's own wavevector, the next band of its spin lies 0.11 eV lower. Among the states within 0.1 eV of the edge, that vertical distance falls to about 0.05 eV.", "The magnetic cell is twice as large as the crystal's primitive cell. That folds the bands, so the next band can be the same one, brought from another wavevector."], "on_the_method": {"known_error": "We have no test on magnets or on bands as narrow as its electrons' and holes', whose masses depend strongly on the functional and the U, and whose real carriers often hop as small polarons."}}, "run_times": {"this_property": ["r²SCAN+U single point with band energies, 4 runs (20 atoms, 196 k-points, spin-polarised): from 33 s (bands at 307 k-points) to 91 s (bands at 320 k-points) on 16 vCPUs, summing to 3.9 min.", "BoltzTraP2, band interpolation and Boltzmann transport (20 atoms, 14 bands, 389 irreducible k-points): 8 s on 4 vCPUs (AMD EPYC).", "Together these used 62 vCPU-minutes."]}}